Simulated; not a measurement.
{"formula": "La2Rh4AgSn3", "space_group": "P-4m2", "property": "Bader charges", "method": {"name": "r²SCAN, with Bader's analysis of the density", "program": "our DFT code", "known_error": "In our tests on over 100 crystals, our DFT code's and VASP's mean charges of an element differed by 0.01 e in the median, and by about 0.3 e at most, in perchlorates, where our DFT code's match a calculation with all the electrons."}, "notes": ["Sites are numbered by element in the order of the structure's list, and are given only where an element's atoms differ by 0.05 e or more.", "A Bader charge is not an oxidation state: in a salt it's usually smaller, and in an alloy it also counts how the atoms share the space.", "Our own script averages the atoms' charges, and gives any maximum of the density on a bond between two like atoms of a non-metal or metalloid to those atoms.", "Electrons between the atoms, as in an electride, count as an atom's unless the density has a maximum there.", "The values leave out spin–orbit coupling."], "values": {"mean_charges_e": {"La": 1.62, "Rh": -0.9, "Ag": -0.24, "Sn": 0.21}, "charges_of_unlike_sites_e": {"Rh1": -0.77, "Rh2": -0.77, "Rh3": -1.03}, "mean_basin_volumes_Å3": {"La": 22.4, "Rh": 22.0, "Ag": 19.3, "Sn": 20.8}}, "structure": {"cell": {"a": 4.37, "c": 11.228}, "sites": [["La", "2g", 0, 0.5, 0.2569], ["Rh", "1a", 0, 0, 0], ["Rh", "1b", 0.5, 0.5, 0], ["Rh", "2g", 0, 0.5, 0.643], ["Ag", "1c", 0.5, 0.5, 0.5], ["Sn", "1d", 0, 0, 0.5], ["Sn", "2g", 0, 0.5, 0.8742]], "relaxed_in": "r²SCAN", "starting_structure": "a calculated one from the Alexandria database"}, "ground_state": {"method": "r²SCAN", "program": "our DFT code", "energy_above_hull_meV_per_atom": 52, "magnetic_order": "none"}, "run_times": {"this_property": ["Our DFT code, r²SCAN single point with Bader charges (10 atoms, 384 k-points): 43 s on 4 vCPUs (AMD EPYC)."]}}